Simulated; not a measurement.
{"formula": "K3Pd2H4", "space_group": "Cmcm", "property": "relaxed structure and formation energy", "method": {"name": "r²SCAN", "program": "dft", "known_error": "On compounds other than oxides and halides in our tests, it missed measured formation enthalpies by 0.06 eV per atom and volumes by 1.6% on average. Its competing phases and elements may have used any of our builds. Put on one zero, their energies agreed within 0.13 meV per atom in nine of ten, but about one magnetic run in fifty ended in another state."}, "notes": ["A learned potential took the relaxation's first steps, and DFT finished it. No distortion of lower symmetry was looked for, except any that an order of spins or orbitals brings, so the crystal may be unstable against one.", "The hull is built from a list of measured and predicted phases of these elements, in the same method. Most of those were relaxed by a learned potential and then loosely by DFT, which in a few left the potential's cell as it was.", "In our tests the cohesive energies of 22 transition metals missed by 0.4 eV per atom on average, and a compound carries its elements' errors in proportion.", "The states at the Fermi level are averaged over about 0.1 eV.", "The formation energy leaves out zero-point energy, which matters with so much hydrogen.", "A label such as K1 counts that element's sites, in the structure's order.", "The formation energy is relative to bcc K, fcc Pd (ferromagnetic in r²SCAN, unlike the real metal; the moments lower that metal by about 10 meV per Pd atom) and H₂ molecules.", "Our list of phases has no other structure of this formula, so none was compared."], "values": {"formation_energy_eV_per_atom": -0.273, "energy_above_hull_meV_per_atom": 45, "cohesive_energy_eV_per_atom": 2.51, "band_gap_eV": 0.0, "states_at_fermi_level_per_eV_per_atom": 0.18, "unenhanced_sommerfeld_coefficient_mJ_per_K2_per_mol_of_atoms": 0.42, "density_g_per_cm3": 3.43, "volume_Å3_per_atom": 17.97, "magnetic_order": "none", "dimensions_of_bonding": 3, "is_polar": false, "nearest_neighbours_Å": {"Pd–H": 1.79, "K–H": 2.74}, "neighbours": {"K1": "4 H at 2.86 Å [KH₄, all to one side, with angles of 59, 84 and 113°]", "K2": "6 H (2 at 2.74, 2 at 3.12 and 2 at 3.26 Å)", "Pd1": "4 H at 1.79 Å and 2 Pd at 2.79 Å (Pd–Pd–Pd 180°) [PdH₄ square, angles 77 to 103°]", "Pd2": "4 H at 1.80 Å and 2 Pd at 2.79 Å (Pd–Pd–Pd 169°) [PdH₄ square, angles 77 to 103°]", "H": "2 Pd at 1.79 and 1.80 Å (102° apart) and 4 K at 2.74 to 3.26 Å"}, "shortest_distances_of_other_pairs_Å": {"K–Pd": 3.18, "K–K": 3.7}, "lowest_mixture_of_other_formulas": [{"formula": "K2PdH2", "space_group": "I4/mmm", "share_of_atoms": 0.463, "formation_energy_eV_per_atom": -0.314, "structure_is_by_analogy": true}, {"formula": "K2PdH4", "space_group": "I4/mmm", "share_of_atoms": 0.389, "formation_energy_eV_per_atom": -0.357, "structure_is_from": "the Materials Project"}, {"formula": "KPd2H", "space_group": "Fd-3m", "share_of_atoms": 0.148, "formation_energy_eV_per_atom": -0.228, "structure_is_from": "Alexandria"}], "energy_above_that_mixture_meV_per_atom": 45}, "structure": {"cell": {"a": 6.081, "b": 9.57, "c": 11.116}, "sites": [["K", "4c", 0, 0.3033, 0.25], ["K", "8f", 0, 0.3323, 0.5829], ["Pd", "4a", 0, 0, 0], ["Pd", "4c", 0, 0.9714, 0.25], ["H", "16h", 0.1838, 0.0315, 0.623]], "relaxed_in": "r²SCAN", "before_relaxation": {"source": "a calculated one from the Open Quantum Materials Database", "space_group": "Cmcm", "cell": {"a": 6.073, "b": 9.431, "c": 11.145}, "sites": [["K", "4c", 0, 0.299, 0.25], ["K", "8f", 0, 0.3346, 0.5829], ["Pd", "4a", 0, 0, 0], ["Pd", "4c", 0, 0.9676, 0.25], ["H", "16h", 0.1865, 0.0354, 0.6227]]}}, "notes_on_the_results": {"notes": ["Through its 4 H, each Pd shares edges with 2 Pd. That count leaves out K.", "The relaxed crystal is itself among the listed phases, one from OQMD.", "No moments survive from a start with parallel spins.", "Its electrons could fill whole bands, but these overlap the next by at least 1.96 eV."]}, "run_times": {"relaxation_and_ground_state": ["The learned potential PET-MAD, first guess at the structure, which DFT may not use (18 atoms): 10 s on 4 vCPUs (AMD EPYC).", "r²SCAN single point, 2 runs (18 atoms): 10 s (108 k-points, light settings) and 15 s (32 k-points, spin-polarised) on 4 vCPUs (AMD EPYC).", "r²SCAN single point, 2 runs (18 atoms): 9 s (108 k-points, spin-polarised, light settings) and 15 s (288 k-points) on 16 vCPUs (Intel Xeon).", "r²SCAN relaxation, 2 runs (18 atoms): 8 s (288 k-points, 5 steps) and 18 s (144 k-points, 6 steps) on 16 vCPUs.", "r²SCAN single point with band energies (18 atoms, 144 k-points, bands at 145 k-points): 9 s on 16 vCPUs (AMD EPYC).", "Together these used 18 vCPU-minutes."]}}